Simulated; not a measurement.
{"formula": "YMg3Cu8", "space_group": "R3m", "property": "plasma frequency and Fermi velocity", "method": {"name": "r²SCAN", "program": "The DFT code and BoltzTraP2 26.3.1", "known_error": "In our tests on 28 metals, its plasma frequencies missed the measured ones by 13% in the median and were mostly too high, most of all in the magnets Fe and FeSn, at 1.7 and 2.6 times the measured."}, "notes": ["BoltzTraP2 interpolated the bands from 826 irreducible k-points. The sums over the Fermi surface are at 300 K, without spin–orbit coupling. The plasma frequency is Drude's, unscreened. All electrons are taken to have one mean free path λ, which isn't calculated. Correlations that make electrons heavier are left out."], "structure": {"cell": {"a": 4.975, "c": 24.713}, "sites": [["Y", "3a", 0, 0, 0], ["Mg", "3a", 0, 0, 0.1283], ["Mg", "3a", 0, 0, 0.4968], ["Mg", "3a", 0, 0, 0.6163], ["Cu", "3a", 0, 0, 0.3107], ["Cu", "3a", 0, 0, 0.8118], ["Cu", "9b", 0.1668, 0.8332, 0.3967], ["Cu", "9b", 0.1674, 0.8326, 0.8936]], "relaxed_in": "r²SCAN", "starting_structure": "a calculated one from the Alexandria database"}, "values": {"plasma_frequency_eV": 4.31, "rms_fermi_velocity_1e5_m_per_s": 4.5, "resistivity_times_mean_free_path_1e-16_ohm_m2": 14.1, "lowest_plasma_frequency_eV": 3.87, "highest_plasma_frequency_eV": 5.07, "resistivity_times_mean_free_path_along_best_axis_1e-16_ohm_m2": 11.3, "resistivity_times_mean_free_path_along_worst_axis_1e-16_ohm_m2": 16.0}, "ground_state": {"method": "r²SCAN", "program": "dft", "energy_above_hull_meV_per_atom": 11, "magnetic_order": "none"}, "notes_on_the_results": {"notes": ["The plasma frequency is 3.87 eV in the ab plane and 5.07 along c, with a root mean square of 4.31. On their own k-mesh, these sums have 0.52 states per eV and atom at the Fermi level.", "The resistivity times λ is 16.0 × 10⁻¹⁶ Ω m² in the ab plane and 11.3 along c, with a harmonic mean of 14.1."]}, "run_times": {"this_property": ["r²SCAN single point with band energies (12 atoms, 256 k-points, bands at 58 k-points): 38 s on 4 vCPUs (AMD EPYC).", "r²SCAN single point with band energies, 6 runs (12 atoms, 256 k-points): from 14 s (bands at 132 k-points) to 54 s (bands at 826 k-points) on 16 vCPUs (AMD EPYC), summing to 3.0 min.", "BoltzTraP2, band interpolation and Boltzmann transport, 4 runs (12 atoms, 7 bands): from 5 s (58 irreducible k-points) to 11 s (826 irreducible k-points) on 4 vCPUs (AMD EPYC), summing to 29 s.", "Together these used 53 vCPU-minutes."]}}